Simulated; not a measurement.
{"formula": "Li2CuCdCl6", "space_group": "C2/c", "property": "magnetic ground state among collinear orders", "method": {"name": "r²SCAN+U (U = 3 eV on Cu)", "program": "dft", "known_error": "It can choose the wrong order, or give one to a crystal that really has none, and on three antiferromagnets of divalent Cu in our tests, r²SCAN with a U made the strongest coupling 1.3 to 1.9 times the measured one. Its competing phases and elements may have used any of our builds. Put on one zero, their energies agreed within 0.13 meV per atom in nine of ten, but about one magnetic run in fifty ended in another state."}, "notes": ["The moments are spins alone, and a site's is that within a sphere whose radius is about 0.4 of its atom's shortest bond.", "A label such as Cl1 counts that element's sites, in the structure's order.", "In our tests on five chlorides and bromides, the gap in r²SCAN with a U was up to 1.5 eV too narrow."], "caution": "Some of these results are doubtful; see the notes after them.", "values": {"magnetic_order": "ferromagnetic", "kind_of_order_is_decided_in_this_method": false, "net_moment_μB_per_formula_unit": 1.0, "magnetisation_T": 0.053, "site_moments_μB": {"Cu": 0.64, "Cl1": 0.07, "Cl3": 0.05}, "list_of_orders": [{"order": "spins opposed in half of the Cu–Cu pairs at 5.79 Å and none at 6.41 Å", "energy_meV_per_magnetic_atom": -0.1}, {"order": "spins opposed in all of the Cu–Cu pairs at 5.79 Å and none at 6.41 Å", "energy_meV_per_magnetic_atom": 0.0}, {"order": "parallel spins", "energy_meV_per_magnetic_atom": 0}, {"order": "spins opposed in none of the Cu–Cu pairs at 5.79 Å and half at 6.41 Å", "energy_meV_per_magnetic_atom": 0.0}]}, "structure": {"cell": {"a": 12.356, "b": 11.366, "c": 6.443, "beta": 101.89}, "sites": [["Li", "8f", 0.1788, 0.0815, 0.2993], ["Cu", "4e", 0, 0.7882, 0.25], ["Cd", "4e", 0, 0.4071, 0.25], ["Cl", "8f", 0.1072, 0.244, 0.0766], ["Cl", "8f", 0.1204, 0.4191, 0.6295], ["Cl", "8f", 0.1347, 0.0993, 0.6326]], "relaxed_in": "r²SCAN+U (U = 3 eV on Cu)", "starting_structure": "a calculated one from the Alexandria database"}, "ground_state": {"method": "r²SCAN+U", "program": "dft", "energy_above_hull_meV_per_atom": 49}, "notes_on_the_results": {"notes": ["By their coarse meshes of k-points, the list's energies can be several meV off.", "The lowest orders that were compared lie within 1 meV per magnetic atom of each other, so in this method the crystal would order only below about 10 K, if at all, unless other pairs of spins couple more strongly.", "The magnetic order is undecided, since the lowest states are too close to rank with confidence. One of them has opposed spins and no net moment, and the values are for another.", "No state is clearly lower than this one, of those found from ten collinear starts. The list's distances and energies, per Cu, are from rougher runs with fewer k-points, on the structure relaxed from parallel spins. With the full k-points, and relaxed only where that promised a gain, the best other state lies 0.1 meV per Cu lower. That is so slight that parallel spins are shown by convention. The gap depends on the order: in r²SCAN+U and on the same k-points, another state, with opposed spins and no net moment, has a gap that is 0.07 eV wider. The list leaves out further states, from 0.0 up.", "The electrons with a U may settle in several states, and this is the lowest that a search found in this cell."]}}